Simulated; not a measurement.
{"title": "Selective deposition: AlCl₃ [aluminium trichloride] on a layer of the inhibitor SiMe₃(NMe₂) [(dimethylamino)trimethylsilane] on amorphous SiO₂ with 4.1 OH per nm²", "layer": {"each_molecule_binds_by": "SiMe₃(NMe₂) + H* → SiC₃H₉* + C₂H₇N", "molecules_in_the_full_cell": 4, "molecules_per_nm2": 2.8, "note": "The layer is taken as given here, whether or not it would form and last at a process's temperature."}, "notation": "A star marks what is bound to the surface, and an inhibitor's group is written as its formula in square brackets.", "series": [{"series": "Selective deposition: AlCl₃ [aluminium trichloride] on a layer of SiMe₃(NMe₂) [(dimethylamino)trimethylsilane] on each surface", "what_changes": "the surface"}, {"series": "Selective deposition: each precursor on a layer of SiMe₃(NMe₂) [(dimethylamino)trimethylsilane] on amorphous SiO₂ with 4.1 OH per nm²", "what_changes": "the precursor"}, {"series": "Selective deposition: AlCl₃ [aluminium trichloride] on a layer of each inhibitor on amorphous SiO₂ with 4.1 OH per nm²", "what_changes": "the inhibitor"}], "method": {"slab": "The slab was cut from a glass that the learned potential PET-MAD-S 1.6 quenched from the melt, and that r²SCAN+rVV10 relaxed to zero stress. Its lower part is held, and the cut bonds there are capped with H or OH. That potential chose which silanols to condense, and annealed the top, and r²SCAN+rVV10 then chose among several forms. Learned potentials proposed the layer's packing. For this record DFT relaxed all but the 34 held atoms of the slab's 149 (Si₃₃C₁₂H₄₄O₆₀), in a periodic cell of 12.05 by 12.04 Å at 91° (1.45 nm²) that is 27.5 Å high. Those atoms and that height are the full layer's.", "dft": "Plane-wave PAW DFT, with a cutoff of 540 eV (around which the plane waves fade out), the Γ point alone, Gaussian smearing of 0.01 eV and a dipole correction. Each gas is one molecule in a box, at the same cutoff. Structures were converged on r²SCAN+rVV10's own forces, to 0.05 eV/Å, or at worst 0.1, unless a doubt says otherwise, by our optimiser, in which a learned potential only chooses the next point. Each energy is then a single point with a search for lower electronic states, magnetic ones included. The values in HSE06-D3(BJ), optB88-vdW, rev-vdW-DF2 and ωB97M-V are such single points on r²SCAN+rVV10's structures, and not those methods' own minima or saddles.", "search": "The structures were proposed by the potential PET-MAD (PET-MAD-S 1.6, learned from r²SCAN without spin), with D3(BJ) added. For binding, the whole precursor was dropped on the layer from up to 32 starts, and the lowest were briefly annealed with the layer. A reaction's own start counts as bound too, unless the potential's way in to it has a hump that would hinder it. A lower start behind such a hump is noted, or listed as a reaction if it binds by over 1.8 eV. Each search's energies count from the lowest, in DFT, of a few forms of the layer alone, among them any lower one that it had itself made. These reactions were searched, unless a note says otherwise: the sort that is fastest on the clean face and up to two others, at the roomiest places that the layer leaves, and the likeliest of a few sorts of attack on the inhibitor. For each, the precursor was lowered into the layer from up to 32 starts, held with its bonds half made, and annealed. The lowest structures were climbed to saddles, or scanned along those bonds. Where the top was low, the precursor was also drawn back out by stages, to look for a higher point on its way in. DFT then converged the best path's top and its products, but didn't follow the path between them. A saddle has a negative curvature in DFT along the reacting bonds, and may have soft unstable motions besides. Where none was reached, the top is a structure that springs held, without the springs' energy, which can lie above or below the true saddle. Where the way in has a top too, the values are for the one whose free energy at 500 K is estimated to be higher, and each rate takes whichever is higher by its own method and temperature. A second learned potential also annealed some of the best structures, and its structure is used where DFT found that clearly lower. A lower pose or path, or another reaction altogether, may exist.", "warnings": "The optimiser's points go through the program's interface for dynamics, which can warn of a trajectory's energy whenever the search jumps to an unrelated structure. A real change of electronic state at a given structure shows against its single point, and is then listed as a doubt.", "states": "All of these are r²SCAN+rVV10's, unless a key names another method. An atom's number is its place in the cell, and a bonded neighbour is any atom within about 1.3 times the sum of the covalent radii, which at a saddle can be a mere contact. Energies count from the surface before the step, with any arriving gas far away. A slab's gap and edges are those of the whole thin slab at its k-points, surface states and underside included, so they aren't the material's own. The dipole is the whole cell's, and is positive where its positive end is on top. The room above a site is the mean distance to the inhibitors' nearest heavy atom from points 1.5, 3 and 4.5 Å above it, each counted up to 6 Å. Positions are those of the precursor and the atoms that hold it, with the vacuum along +z.", "rates": "Rates are by transition-state theory, from each named method's energies on r²SCAN+rVV10's structures, with a value for each temperature. The spread is the range of the methods' logarithms. rev-vdW-DF2 and optB88-vdW are close kin, so their agreement shows little. Gases are ideal, with their translation, rigid rotation, symmetry number and spin. Calculated vibrations are r²SCAN+rVV10's harmonic ones, of the whole molecule and of the surface's light atoms that it engages. A small imaginary one counts as real, and any under 50 cm⁻¹ is raised to that. Vibrations from the clean face are r²SCAN+rVV10's harmonic ones for the same sort of state without the inhibitor, so they leave out any entropy that crowding takes. Estimated vibrations come from a rule of ours, which turns a gas's rigid motions into soft vibrations and is fitted to calculated ones, so their prefactors are only typical ones. On 919 calculated states, most of them outside that fit, it misses the free energy's thermal part by 12% on average (about 13-fold in a rate at 280 °C), and by far more with bulky ligands, so it's shifted to match a like calculated state where there is one. Every site is taken to cover 0.2 nm², to match the calculated one, to ignore its neighbours and to trap each molecule that strikes it while it's empty. Desorption follows from that by detailed balance. “At once” marks a constant over kT/h, about 10¹³ s⁻¹, where this theory fails and no spread is given. A reaction's rate is how fast an unreacted site is converted for good, if that were its only reaction. A product can fall back until its by-product leaves, or until a further step uses it up, which is assumed to take a second. Only the time that a site spends unreacted is counted, so a rate can exceed that step's. The rate includes the wait for a molecule, so it can't exceed the collisions, and methods that all reach that limit may still differ on the barrier. Tunnelling, other conformers and a weakly bound molecule's free gliding are left out, so the spread isn't the whole error. These are single steps on an ideal face, and not rates of growth."}, "known_errors": ["This method's transition states missed our check against measurements: r²SCAN+rVV10 put 18 of 19, mostly of small molecules on silicon and metals, lower against the gas than experiments do, and was off by 0.38 eV on average (76% of their mean size, or 3.7 decades in a rate at 250 °C), and rev-vdW-DF2 by 0.30 eV (59%). A second check judged r²SCAN+rVV10's mean errors by pass marks that we fixed beforehand. Its measurements are mostly of small molecules, and its desorptions mostly of weakly bound ones, near 200 K. The 55 free-energy barriers to desorption from metals were 22% off, mostly too high, which passes, but is no better than guessing one value for all (rev-vdW-DF2 was 30% off, mostly too low, and misses). Without Au and Ag r²SCAN+rVV10's error is 32%, which would miss. The 31 on bare oxides and graphite were 18% off, which passes (rev-vdW-DF2 was 29% off, and misses). The 20 prefactors of desorption were 1.5 decades off, mostly too high, which only just passes, but is no better than guessing one value for all. The 16 free-energy barriers to a first reaction on metals were 26% off, mostly too low, which misses (rev-vdW-DF2 was 26% off, mostly too low, and misses). The 14 free-energy barriers to a layer's decomposition on metals were 51% off, mostly too high, which misses, and is no better than guessing one value for all (rev-vdW-DF2 was 50% off, and misses). The worst was four times too high, in a perfect layer that left its fragments no free site, and 3 more layers gave no value. The 10 chances that a precursor reacts at a collision were 4.2 decades off, too high in 8, which misses, and is no better than guessing one value for all (rev-vdW-DF2 was 4.0 decades off, too high in 8, and misses). About half of those references are our estimates from the dose that saturates a face, whereas the calculation is for its best site. The 12 chances that H₂ or CH₄ reacts at a collision with a metal were 1.6 decades off, too high in 12, which passes (rev-vdW-DF2 was 1.0 decades off, too high in 10, and passes). The 43 full layers' densities were 27% off, which misses. On metals the outcome was right for 42 of 43 molecules that react on heating, and 18 of 27 that leave whole, which misses. Another 5 of its slowest cases hadn't ended. No rate was checked for a precursor of Mo, Ru or Hf, on a native oxide, or for any precursor on a layer.", "The layer is one packing in a small periodic cell, on an ideal slab, and a missing molecule repeats in every cell. A real layer has a range of gaps, and boundaries and dirt, and can spread aside to make room. A co-reactant can also change it, as by hydrolysing a silane's remaining ligands. So these numbers don't say whether a real film grows. No barrier in a layer has been checked against a measurement.", "Forty cases on layers were searched again, from another seed and with twice the effort. In r²SCAN+rVV10, 76 bound states moved by 0.06 eV on average (5% of the binding), and three were lower by 0.2 to 0.9 eV. 126 reactions' tops moved by 0.15 eV (13% of their mean distance from the gas's level): 12 were lower by 0.2 to 1.3 eV, and 14 higher by 0.2 to 1.0. So the fastest rate at 250 °C moved over a hundredfold on 17 of 75 faces. Both searches share their potentials and their rules for sites, and can miss the same path.", "Outside the rates, energies are electronic ones, extrapolated to no smearing, with no zero-point, thermal or entropy terms and no spin–orbit coupling. They hold for this slab and coverage, and the slab's size wasn't varied for this case.", "These are calculated steps on ideal slabs, and no forecast of whether or where a film grows, even where the methods agree. A rule that we built on such steps called 22 of 50 published cases of selective deposition rightly (44%), where always saying “no selectivity” gets 25.", "The SiO₂ slab isn't in its lowest form. The values here count from the slab as it was prepared, unless they say otherwise."], "doubts": ["This is one patch of 1.5 nm² of one glass, whose sites differ from each other and from other patches'. It has strained small rings, and hollows about 5 Å deep."], "on_the_full_layer": {"the_layer_alone": {"room_above_the_roomiest_site_Å": 3.2, "gap_eV": {"r²SCAN+rVV10": 5.7, "HSE06-D3(BJ)": 6.59}, "band_edges_from_the_vacuum_eV": {"r²SCAN+rVV10": {"highest_filled": -6.93, "lowest_empty": -1.22}, "HSE06-D3(BJ)": {"highest_filled": -7.57, "lowest_empty": -0.97}}, "dipole_e_Å": 0.06}, "binding": {"value": {"quantity": "adsorption energy of the whole precursor, which is negative where it binds", "eV": {"r²SCAN+rVV10": -0.84, "HSE06-D3(BJ)": -0.96, "optB88-vdW": -0.89, "rev-vdW-DF2": -0.71, "ωB97M-V": -0.87}, "agreement": "The slab's 5 methods with dispersion agree on the sign, and span 0.25 eV, or 30% of r²SCAN+rVV10's value."}, "held_by": "bonding of its Al to an inhibitor's C", "shortest_distances_Å": {"its Al to an inhibitor's C": 2.24}, "height_of_its_Al_above_the_undisturbed_layer's_highest_heavy_atom_Å": 0.0, "bader_charge_of_the_bound_molecule_e": -0.02}, "reactions": [{"sort": "exchange of its Cl with the face's O–H", "equation": "O–H* + AlCl₃ → O–AlCl₂* + HCl", "outcome": "DFT converged a saddle, which in the learned potential leads from the whole precursor to the products. On the way in between the inhibitors, the potential found no hump that lay above both its own top of the reaction and a level 1.1 eV under the gas.", "values": [{"quantity": "energy of the saddle, from the layer and the gas apart", "eV": {"r²SCAN+rVV10": 0.43, "HSE06-D3(BJ)": 0.48, "optB88-vdW": 0.39, "rev-vdW-DF2": 0.62, "ωB97M-V": 0.32}, "agreement": "The slab's 5 methods with dispersion agree on the sign, and span 0.30 eV, or 70% of r²SCAN+rVV10's value."}, {"quantity": "barrier, from the bound precursor to the saddle", "eV": {"r²SCAN+rVV10": 1.28, "HSE06-D3(BJ)": 1.44, "optB88-vdW": 1.27, "rev-vdW-DF2": 1.33, "ωB97M-V": 1.19}, "agreement": "The slab's 5 methods with dispersion span 0.25 eV, or 20% of r²SCAN+rVV10's value."}, {"quantity": "that top less the same reaction's on the clean face, each from its own reactants apart, in its own cell and at its own best site, which needn't be the same one", "eV": {"r²SCAN+rVV10": 1.63, "HSE06-D3(BJ)": 1.62, "optB88-vdW": 1.47, "rev-vdW-DF2": 1.6, "ωB97M-V": 1.37}, "agreement": "The slab's 5 methods with dispersion agree on the sign, and span 0.26 eV, or 16% of r²SCAN+rVV10's value."}, {"quantity": "reaction energy with its last product in the gas, from the layer and the gas apart", "eV": {"r²SCAN+rVV10": -0.47, "HSE06-D3(BJ)": -0.5, "optB88-vdW": -0.51, "rev-vdW-DF2": -0.31, "ωB97M-V": -0.61}, "agreement": "The slab's 5 methods with dispersion agree on the sign, and span 0.30 eV, or 64% of r²SCAN+rVV10's value."}], "states": [{"state": "the reaction's top", "energy_eV": 0.43, "lengths_Å": {"H95–Cl151": 1.32, "Al150–O94": 1.83, "O94–H95": 1.73, "Al150–Cl151": 2.45}, "height_of_its_Al_above_the_undisturbed_layer's_highest_heavy_atom_Å": -1.4, "bonded_neighbours_Å": {"O94": "Si72 1.60, Al150 1.83", "H95": "Cl151 1.32", "Al150": "O94 1.83, O96 1.92, Cl152 2.14, Cl153 2.18, Cl151 2.45", "Cl151": "H95 1.32, Al150 2.45"}, "bader_charges_e": {"O94": -1.65, "H95": 0.41, "Al150": 2.53, "Cl151": -0.45}, "gap_eV": {"r²SCAN+rVV10": 4.66, "HSE06-D3(BJ)": 5.55}, "dipole_e_Å": -0.64}, {"state": "the surface without what leaves", "energy_eV": -0.47, "lengths_Å": {"Al150–O94": 1.7}, "height_of_its_Al_above_the_undisturbed_layer's_highest_heavy_atom_Å": -1.7, "bonded_neighbours_Å": {"O94": "Si72 1.58, Al150 1.70", "Al150": "O94 1.70, O96 1.89, Cl153 2.10, Cl152 2.12"}, "bader_charges_e": {"O94": -1.68, "Al150": 2.53}, "gap_eV": {"r²SCAN+rVV10": 5.42, "HSE06-D3(BJ)": 6.32}, "dipole_e_Å": -0.38}], "notes_on_the_results": {"doubts": ["In DFT its products didn't keep the equation's bonds while they lay together on the surface, so only their energy apart is given."]}}, {"sort": "an attack across the Si–O bond that anchors the inhibitor", "equation": "O–[C₃H₉Si]* + AlCl₃ → O–AlCl₂* + [C₃H₉Si]Cl", "outcome": "DFT converged a saddle, which in the learned potential leads from the whole precursor to the products. On the way in between the inhibitors, the potential found no hump that lay above both its own top of the reaction and a level 1.1 eV under the gas.", "values": [{"quantity": "energy of the saddle, from the layer and the gas apart", "eV": {"r²SCAN+rVV10": 0.24, "HSE06-D3(BJ)": 0.28, "optB88-vdW": 0.18, "rev-vdW-DF2": 0.42, "ωB97M-V": 0.12}, "agreement": "The slab's 5 methods with dispersion agree on the sign, and span 0.30 eV, or 125% of r²SCAN+rVV10's value."}, {"quantity": "barrier, from the bound precursor to the saddle", "eV": {"r²SCAN+rVV10": 1.08, "HSE06-D3(BJ)": 1.24, "optB88-vdW": 1.07, "rev-vdW-DF2": 1.12, "ωB97M-V": 0.98}, "agreement": "The slab's 5 methods with dispersion span 0.26 eV, or 24% of r²SCAN+rVV10's value."}, {"quantity": "reaction energy with all the products on the surface, from the layer and the gas apart", "eV": {"r²SCAN+rVV10": -0.45, "HSE06-D3(BJ)": -0.48, "optB88-vdW": -0.45, "rev-vdW-DF2": -0.25, "ωB97M-V": -0.52}, "agreement": "The slab's 5 methods with dispersion agree on the sign, and span 0.27 eV, or 60% of r²SCAN+rVV10's value."}, {"quantity": "reaction energy with its last product in the gas, from the layer and the gas apart", "eV": {"r²SCAN+rVV10": -0.12, "HSE06-D3(BJ)": -0.03, "optB88-vdW": 0.14, "rev-vdW-DF2": 0.06, "ωB97M-V": -0.12}, "agreement": "The slab's 5 methods with dispersion disagree on the sign, and span 0.26 eV, or 217% of r²SCAN+rVV10's value."}], "states": [{"state": "the reaction's top", "energy_eV": 0.24, "lengths_Å": {"Si111–Cl151": 2.7, "Al150–O96": 1.79, "Si111–O96": 2.44, "Al150–Cl151": 2.16}, "height_of_its_Al_above_the_undisturbed_layer's_highest_heavy_atom_Å": -0.9, "bonded_neighbours_Å": {"O96": "Si74 1.64, Al150 1.79", "Si111": "C112 1.85, C116 1.85, C120 1.85, Cl151 2.70", "Al150": "O96 1.79, Cl152 2.10, Cl153 2.11, Cl151 2.16", "Cl151": "Al150 2.16, Si111 2.70"}, "bader_charges_e": {"O96": -1.66, "Si111": 2.82, "Al150": 2.5, "Cl151": -0.78}, "gap_eV": {"r²SCAN+rVV10": 4.47, "HSE06-D3(BJ)": 5.36}, "dipole_e_Å": -0.4}, {"state": "the products on the surface", "energy_eV": -0.45, "lengths_Å": {"Si111–Cl151": 2.2, "Al150–O96": 1.72, "Si111–O96": 3.35, "Al150–Cl151": 2.32}, "height_of_its_Al_above_the_undisturbed_layer's_highest_heavy_atom_Å": -0.8, "bonded_neighbours_Å": {"O96": "Si74 1.60, Al150 1.72", "Si111": "C116 1.84, C112 1.84, C120 1.85, Cl151 2.20", "Al150": "O96 1.72, Cl152 2.09, Cl153 2.10, Cl151 2.32", "Cl151": "Si111 2.20, Al150 2.32"}, "bader_charges_e": {"O96": -1.68, "Si111": 2.91, "Al150": 2.51, "Cl151": -0.82}, "gap_eV": {"r²SCAN+rVV10": 5.39, "HSE06-D3(BJ)": 6.27}, "dipole_e_Å": -0.16}, {"state": "the surface without what leaves", "energy_eV": -0.12, "lengths_Å": {"Al150–O96": 1.74}, "height_of_its_Al_above_the_undisturbed_layer's_highest_heavy_atom_Å": -1.5, "bonded_neighbours_Å": {"O96": "Si74 1.59, Al150 1.74", "Al150": "O96 1.74, O91 1.95, Cl152 2.10, Cl153 2.11"}, "bader_charges_e": {"O96": -1.67, "Al150": 2.53}, "gap_eV": {"r²SCAN+rVV10": 5.21, "HSE06-D3(BJ)": 6.08}, "dipole_e_Å": -0.48}], "positions_Å": {"the reaction's top": "Si74 7.36 1.92 14.80; O96 7.17 2.82 16.16; Si111 4.86 3.21 16.85; C112 4.61 1.47 17.39; C116 4.02 4.55 17.81; C120 4.59 3.68 15.08; Al150 8.11 2.69 17.67; Cl151 6.57 3.57 18.91; Cl152 9.77 3.97 17.62; Cl153 8.44 0.68 18.22"}}], "rates": {"celsius": [150, 250, 350], "gas_pressure_Pa": 10, "log10_collisions_with_a_site_per_second": [4.3, 4.3, 4.3], "the_whole_molecule": {"vibrations": "estimated", "entropy_of_adsorption_J_per_mol_K_at_250_C_and_1_bar": -180, "desorption": {"log10_prefactor_per_second_at_250_C": 17.5, "arrhenius_activation_energy_eV_at_250_C": {"r²SCAN+rVV10": 0.81, "rev-vdW-DF2": 0.68, "optB88-vdW": 0.86, "HSE06-D3(BJ)": 0.93, "ωB97M-V": 0.84}, "log10_rate_constant_per_second": {"r²SCAN+rVV10": [7.8, 9.7, 10.9], "rev-vdW-DF2": [9.4, 11.0, 12.0], "optB88-vdW": [7.3, 9.3, 10.6], "HSE06-D3(BJ)": [6.5, 8.6, 10.0], "ωB97M-V": [7.5, 9.5, 10.7], "spread": [2.9, 2.4, 2.0]}}, "log10_share_of_sites_taken_if_it_did_not_react": {"r²SCAN+rVV10": [-3.4, -5.4, -6.7], "rev-vdW-DF2": [-5.1, -6.7, -7.7], "optB88-vdW": [-2.9, -5.0, -6.3], "HSE06-D3(BJ)": [-2.1, -4.3, -5.7], "ωB97M-V": [-3.2, -5.2, -6.5], "spread": [3.0, 2.4, 2.0]}}, "reactions": [{"equation": "O–H* + AlCl₃ → O–AlCl₂* + HCl", "vibrations": "calculated and from the clean face and estimated", "over_its_transition_state_from_the_bound_molecule": {"log10_prefactor_per_second_at_250_C": 13.1, "log10_rate_constant_per_second": {"r²SCAN+rVV10": [-2.0, 0.9, 2.8], "rev-vdW-DF2": [-2.7, 0.3, 2.4], "optB88-vdW": [-2.0, 0.9, 2.9], "HSE06-D3(BJ)": [-3.9, -0.7, 1.5], "ωB97M-V": [-1.0, 1.7, 3.5], "spread": [2.9, 2.4, 2.0]}}, "log10_rate_per_site_per_second_if_it_were_the_only_reaction": {"r²SCAN+rVV10": [-5.5, -4.5, -3.8], "rev-vdW-DF2": [-7.8, -6.4, -5.4], "optB88-vdW": [-4.9, -4.1, -3.5], "HSE06-D3(BJ)": [-6.0, -5.0, -4.2], "ωB97M-V": [-4.2, -3.5, -2.9], "spread": [3.6, 2.9, 2.5]}}, {"equation": "O–[C₃H₉Si]* + AlCl₃ → O–AlCl₂* + [C₃H₉Si]Cl, where the inhibitor's group is in square brackets", "vibrations": "calculated and estimated", "over_its_transition_state_from_the_bound_molecule": {"log10_prefactor_per_second_at_250_C": 12.7, "arrhenius_activation_energy_eV_at_250_C": {"r²SCAN+rVV10": 1.17, "rev-vdW-DF2": 1.21, "optB88-vdW": 1.15, "HSE06-D3(BJ)": 1.32, "ωB97M-V": 1.07}, "log10_rate_constant_per_second": {"r²SCAN+rVV10": [-1.2, 1.4, 3.2], "rev-vdW-DF2": [-1.7, 1.0, 2.9], "optB88-vdW": [-1.0, 1.6, 3.4], "HSE06-D3(BJ)": [-3.1, 0.0, 2.0], "ωB97M-V": [-0.1, 2.4, 4.0], "spread": [3.0, 2.4, 2.0]}}, "log10_reverse_rate_constant_per_second": {"r²SCAN+rVV10": [4.3, 6.0, 7.1], "rev-vdW-DF2": [4.7, 6.3, 7.4], "optB88-vdW": [5.0, 6.5, 7.6], "HSE06-D3(BJ)": [3.6, 5.4, 6.6], "ωB97M-V": [5.0, 6.5, 7.6], "spread": [1.4, 1.1, 1.0]}, "desorption_of_its_by_product": "at once", "log10_chance_that_a_colliding_molecule_reacts_before_it_leaves": {"r²SCAN+rVV10": [-9.0, -8.2, -7.7], "rev-vdW-DF2": [-11.1, -9.9, -9.1], "optB88-vdW": [-8.3, -7.7, -7.2], "HSE06-D3(BJ)": [-9.5, -8.6, -8.0], "ωB97M-V": [-7.6, -7.1, -6.7], "spread": [3.5, 2.8, 2.4]}, "log10_rate_per_site_per_second_if_it_were_the_only_reaction": {"r²SCAN+rVV10": [-4.7, -3.9, -3.4], "rev-vdW-DF2": [-6.8, -5.6, -4.9], "optB88-vdW": [-4.0, -3.4, -2.9], "HSE06-D3(BJ)": [-5.2, -4.3, -3.7], "ωB97M-V": [-3.3, -2.8, -2.5], "spread": [3.5, 2.8, 2.4]}}]}}, "on_the_layer_with_one_molecule_missing": {"the_layer_alone": {"room_above_the_roomiest_site_Å": 4.3, "gap_eV": {"r²SCAN+rVV10": 5.64, "HSE06-D3(BJ)": 6.53}, "band_edges_from_the_vacuum_eV": {"r²SCAN+rVV10": {"highest_filled": -7.07, "lowest_empty": -1.43}, "HSE06-D3(BJ)": {"highest_filled": -7.71, "lowest_empty": -1.18}}, "dipole_e_Å": -0.1}, "binding": {"value": {"quantity": "adsorption energy of the whole precursor, which is negative where it binds", "eV": {"r²SCAN+rVV10": -1.5, "HSE06-D3(BJ)": -1.53, "optB88-vdW": -1.48, "rev-vdW-DF2": -1.29, "ωB97M-V": -1.5}, "agreement": "The slab's 5 methods with dispersion agree on the sign, and span 0.24 eV, or 16% of r²SCAN+rVV10's value."}, "held_by": "bonding of its Al to the face's O", "shortest_distances_Å": {"its Al to the face's O": 1.88}, "height_of_its_Al_above_the_undisturbed_layer's_highest_heavy_atom_Å": -0.4, "bader_charge_of_the_bound_molecule_e": 0.0}, "reactions": [{"sort": "exchange of its Cl with the face's O–H", "equation": "O–H* + AlCl₃ → O–AlCl₂* + HCl", "outcome": "DFT converged a saddle, which in the learned potential leads from the whole precursor to the products. On the way in between the inhibitors, the potential found no hump that lay above both its own top of the reaction and a level 1.1 eV under the gas.", "values": [{"quantity": "energy of the saddle, from the layer and the gas apart", "eV": {"r²SCAN+rVV10": -0.87, "HSE06-D3(BJ)": -0.81, "optB88-vdW": -0.83, "rev-vdW-DF2": -0.63, "ωB97M-V": -0.8}, "agreement": "The slab's 5 methods with dispersion agree on the sign, and span 0.24 eV, or 28% of r²SCAN+rVV10's value."}, {"quantity": "barrier, from the bound precursor to the saddle", "eV": {"r²SCAN+rVV10": 0.63, "HSE06-D3(BJ)": 0.72, "optB88-vdW": 0.65, "rev-vdW-DF2": 0.66, "ωB97M-V": 0.7}, "agreement": "The slab's 5 methods with dispersion span 0.09 eV, or 14% of r²SCAN+rVV10's value."}, {"quantity": "that top less the same reaction's on the clean face, each from its own reactants apart, in its own cell and at its own best site, which needn't be the same one", "eV": {"r²SCAN+rVV10": 0.33, "HSE06-D3(BJ)": 0.33, "optB88-vdW": 0.25, "rev-vdW-DF2": 0.35, "ωB97M-V": 0.24}, "agreement": "The slab's 5 methods with dispersion agree on the sign, and span 0.11 eV, or 33% of r²SCAN+rVV10's value."}, {"quantity": "reaction energy with all the products on the surface, from the layer and the gas apart", "eV": {"r²SCAN+rVV10": -1.35, "HSE06-D3(BJ)": -1.34, "optB88-vdW": -1.39, "rev-vdW-DF2": -1.15, "ωB97M-V": -1.36}, "agreement": "The slab's 5 methods with dispersion agree on the sign, and span 0.24 eV, or 18% of r²SCAN+rVV10's value."}, {"quantity": "reaction energy with its last product in the gas, from the layer and the gas apart", "eV": {"r²SCAN+rVV10": -0.97, "HSE06-D3(BJ)": -0.95, "optB88-vdW": -0.95, "rev-vdW-DF2": -0.78, "ωB97M-V": -1.02}, "agreement": "The slab's 5 methods with dispersion agree on the sign, and span 0.24 eV, or 25% of r²SCAN+rVV10's value."}], "states": [{"state": "the reaction's top", "energy_eV": -0.87, "lengths_Å": {"H98–Cl140": 1.56, "Al138–O97": 1.84, "O97–H98": 1.19, "Al138–O94": 2.0, "Al138–Cl140": 2.6}, "height_of_its_Al_above_the_undisturbed_layer's_highest_heavy_atom_Å": -1.0, "bonded_neighbours_Å": {"O94": "H95 1.02, Si72 1.65, Al138 2.00", "O97": "H98 1.19, Si79 1.64, Al138 1.84", "H98": "O97 1.19, Cl140 1.56", "Al138": "O97 1.84, O94 2.00, Cl141 2.10, Cl139 2.11, Cl140 2.60", "Cl140": "H98 1.56, Al138 2.60"}, "bader_charges_e": {"O94": -1.57, "O97": -1.58, "H98": 0.55, "Al138": 2.52, "Cl140": -0.67}, "gap_eV": {"r²SCAN+rVV10": 5.12, "HSE06-D3(BJ)": 6.01}, "dipole_e_Å": -0.89}, {"state": "the products on the surface", "energy_eV": -1.35, "lengths_Å": {"H98–Cl140": 1.31, "Al138–O97": 1.75, "O97–H98": 1.77, "Al138–O94": 1.88, "Al138–Cl140": 4.13}, "height_of_its_Al_above_the_undisturbed_layer's_highest_heavy_atom_Å": -1.2, "bonded_neighbours_Å": {"O94": "H95 1.04, Si72 1.66, Al138 1.88", "O97": "Si79 1.61, Al138 1.75", "H98": "Cl140 1.31", "Al138": "O97 1.75, O94 1.88, Cl141 2.09, Cl139 2.11", "Cl140": "H98 1.31"}, "bader_charges_e": {"O94": -1.58, "O97": -1.66, "H98": 0.38, "Al138": 2.53, "Cl140": -0.42}, "gap_eV": {"r²SCAN+rVV10": 5.33, "HSE06-D3(BJ)": 6.23}, "dipole_e_Å": -0.7}, {"state": "the surface without what leaves", "energy_eV": -0.97, "lengths_Å": {"Al138–O97": 1.73, "Al138–O94": 1.89}, "height_of_its_Al_above_the_undisturbed_layer's_highest_heavy_atom_Å": -1.2, "bonded_neighbours_Å": {"O94": "H95 1.02, Si72 1.66, Al138 1.89", "O97": "Si79 1.59, Al138 1.73", "Al138": "O97 1.73, O94 1.89, Cl141 2.09, Cl139 2.11"}, "bader_charges_e": {"O94": -1.58, "O97": -1.68, "Al138": 2.53}, "gap_eV": {"r²SCAN+rVV10": 5.35, "HSE06-D3(BJ)": 6.26}, "dipole_e_Å": -0.54}], "positions_Å": {"the reaction's top": "Si72 8.28 6.36 14.67; Si79 11.20 6.64 14.84; O94 8.57 5.06 15.65; H95 7.88 4.32 15.77; O97 11.18 5.42 15.93; H98 11.96 5.39 16.83; Al138 9.86 5.11 17.18; Cl139 9.09 6.82 18.13; Cl140 12.17 5.20 18.37; Cl141 9.35 3.21 17.91"}}, {"sort": "an attack across the Si–O bond that anchors the inhibitor", "equation": "O–[C₃H₉Si]* + AlCl₃ → O–AlCl₂* + [C₃H₉Si]Cl"}], "rates": {"celsius": [150, 250, 350], "gas_pressure_Pa": 10, "log10_collisions_with_a_site_per_second": [4.3, 4.3, 4.3], "the_whole_molecule": {"vibrations": "estimated", "entropy_of_adsorption_J_per_mol_K_at_250_C_and_1_bar": -192, "desorption": {"log10_prefactor_per_second_at_250_C": 18.1, "arrhenius_activation_energy_eV_at_250_C": {"r²SCAN+rVV10": 1.52, "rev-vdW-DF2": 1.32, "optB88-vdW": 1.51, "HSE06-D3(BJ)": 1.56, "ωB97M-V": 1.52}, "log10_rate_constant_per_second": {"r²SCAN+rVV10": [0.0, 3.5, 5.8], "rev-vdW-DF2": [2.4, 5.5, 7.5], "optB88-vdW": [0.2, 3.6, 5.9], "HSE06-D3(BJ)": [-0.4, 3.1, 5.5], "ωB97M-V": [0.0, 3.5, 5.8], "spread": [2.8, 2.4, 2.0]}}, "log10_share_of_sites_taken_if_it_did_not_react": {"r²SCAN+rVV10": [0.0, -0.1, -1.6], "rev-vdW-DF2": [0.0, -1.2, -3.2], "optB88-vdW": [0.0, -0.1, -1.7], "HSE06-D3(BJ)": [0.0, 0.0, -1.3], "ωB97M-V": [0.0, -0.1, -1.6], "spread": [0.0, 1.2, 1.9]}}, "reactions": [{"equation": "O–H* + AlCl₃ → O–AlCl₂* + HCl", "vibrations": "calculated and from the clean face and estimated", "over_its_transition_state_from_the_bound_molecule": {"log10_prefactor_per_second_at_250_C": 13.1, "arrhenius_activation_energy_eV_at_250_C": {"r²SCAN+rVV10": 0.62, "rev-vdW-DF2": 0.65, "optB88-vdW": 0.64, "HSE06-D3(BJ)": 0.71, "ωB97M-V": 0.69}, "log10_rate_constant_per_second": {"r²SCAN+rVV10": [5.6, 7.1, 8.0], "rev-vdW-DF2": [5.3, 6.8, 7.8], "optB88-vdW": [5.4, 6.9, 7.9], "HSE06-D3(BJ)": [4.6, 6.2, 7.3], "ωB97M-V": [4.9, 6.4, 7.5], "spread": [1.0, 0.9, 0.7]}}, "log10_reverse_rate_constant_per_second": {"r²SCAN+rVV10": [7.1, 8.1, 8.7], "rev-vdW-DF2": [6.8, 7.8, 8.5], "optB88-vdW": [6.3, 7.4, 8.2], "HSE06-D3(BJ)": [6.6, 7.6, 8.4], "ωB97M-V": [6.2, 7.3, 8.1], "spread": [0.9, 0.8, 0.6]}, "desorption_of_its_by_product": {"log10_prefactor_per_second_at_250_C": 15.7, "arrhenius_activation_energy_eV_at_250_C": {"r²SCAN+rVV10": 0.32, "rev-vdW-DF2": 0.3, "optB88-vdW": 0.38, "HSE06-D3(BJ)": 0.33, "ωB97M-V": 0.28}, "log10_rate_constant_per_second": {"r²SCAN+rVV10": [11.8, 12.6, 13.1], "rev-vdW-DF2": [12.1, 12.8, "at once"], "optB88-vdW": [11.2, 12.0, 12.6], "HSE06-D3(BJ)": [11.7, 12.5, 13.0], "ωB97M-V": [12.3, 13.0, "at once"], "spread": [1.1, 1.0, null]}}, "log10_chance_that_a_colliding_molecule_reacts_before_it_leaves": {"r²SCAN+rVV10": [0.0, 0.0, 0.0], "rev-vdW-DF2": [0.0, 0.0, -0.2], "optB88-vdW": [0.0, 0.0, 0.0], "HSE06-D3(BJ)": [0.0, 0.0, 0.0], "ωB97M-V": [0.0, 0.0, 0.0], "spread": [0.0, 0.0, 0.2]}, "log10_rate_per_site_per_second_if_it_were_the_only_reaction": {"r²SCAN+rVV10": [4.3, 4.3, 4.3], "rev-vdW-DF2": [4.3, 4.3, 4.1], "optB88-vdW": [4.3, 4.3, 4.3], "HSE06-D3(BJ)": [4.1, 4.3, 4.3], "ωB97M-V": [4.2, 4.3, 4.3], "spread": [0.2, 0.0, 0.2]}}, {"equation": "O–[C₃H₉Si]* + AlCl₃ → O–AlCl₂* + [C₃H₉Si]Cl, where the inhibitor's group is in square brackets", "vibrations": "estimated", "over_its_transition_state_from_the_bound_molecule": {"log10_prefactor_per_second_at_250_C": 13.1, "log10_rate_constant_per_second": {"r²SCAN+rVV10": [-5.9, -2.3, 0.2], "rev-vdW-DF2": [-5.7, -2.1, 0.3], "optB88-vdW": [-5.4, -1.9, 0.5], "HSE06-D3(BJ)": [-6.9, -3.1, -0.5], "ωB97M-V": [-4.5, -1.2, 1.1], "spread": [2.4, 1.9, 1.6]}}, "log10_rate_per_site_per_second_if_it_were_the_only_reaction": {"r²SCAN+rVV10": [-5.9, -2.4, -1.4], "rev-vdW-DF2": [-5.7, -3.3, -2.9], "optB88-vdW": [-5.4, -2.0, -1.1], "HSE06-D3(BJ)": [-6.9, -3.2, -1.8], "ωB97M-V": [-4.5, -1.2, -0.4], "spread": [2.4, 2.1, 2.5]}}]}}, "run_times": ["annealing of the layer with the learned potential PET-MAD and D3(BJ), 2 runs (137 to 149 atoms): 374 to 556 s each on 16 vCPUs (AMD EPYC).", "search for the precursor's poses on the layer with the learned potential PET-MAD and D3(BJ), 2 runs (141 to 153 atoms): 658 to 685 s each on 16 vCPUs (Intel Xeon).", "search for the precursor's reaction in the layer with the learned potential PET-MAD and D3(BJ), 4 runs (141 to 153 atoms): 2,298 to 3,347 s each on 16 vCPUs (Intel Xeon).", "r²SCAN+rVV10 relaxation of a molecule in the DFT code, with the learned potential PET-MAD choosing the steps, 4 runs (2 to 14 atoms): 15 to 74 s each on 8 vCPUs (AMD EPYC, Intel Xeon).", "r²SCAN+rVV10 single point of a molecule in the DFT code, with a search for lower electronic states, 4 runs (2 to 14 atoms): 16 to 45 s each on 8 vCPUs (AMD EPYC, Intel Xeon).", "r²SCAN+rVV10 relaxation, with the learned potential PET-MAD choosing the steps, 18 runs (127 to 153 atoms): 31 to 157 s each on 16 vCPUs (AMD EPYC, Intel Xeon).", "anneals by molecular dynamics, and relaxations with a learned potential, and not DFT, 6 runs (141 to 153 atoms): 136 to 182 s each on one shared H100.", "r²SCAN+rVV10 single point, with a search for lower electronic states, 16 runs (127 to 153 atoms): 50 to 253 s each on 16 vCPUs (AMD EPYC, Intel Xeon).", "r²SCAN+rVV10 search for a saddle in the DFT code, with the learned potential PET-MAD choosing the steps, 6 runs (141 to 153 atoms): 76 to 296 s each on 16 vCPUs (AMD EPYC, Intel Xeon).", "rev-vdW-DF2 single point, with a search for lower electronic states, 2 runs (137 to 149 atoms): 41 to 65 s each on 16 vCPUs (AMD EPYC).", "optB88-vdW single point, with a search for lower electronic states, 2 runs (137 to 149 atoms): 66 to 97 s each on 16 vCPUs (Intel Xeon).", "HSE06-D3(BJ) single point, with a search for lower electronic states, 2 runs (137 to 149 atoms): 13 to 16 s each on one H200.", "ωB97M-V single point, with a search for lower electronic states (149 atoms): 30 s on one H100.", "rev-vdW-DF2 single point of a molecule in the DFT code, with a search for lower electronic states, 4 runs (2 to 14 atoms): 15 to 26 s each on 8 vCPUs (AMD EPYC).", "optB88-vdW single point of a molecule in the DFT code, with a search for lower electronic states, 4 runs (2 to 14 atoms): 11 to 26 s each on 8 vCPUs (AMD EPYC).", "HSE06-D3(BJ) single point of a molecule in the DFT code, with a search for lower electronic states, 4 runs (2 to 14 atoms): 14 to 33 s each on 8 vCPUs (AMD EPYC, Intel Xeon).", "ωB97M-V single point of a molecule in the DFT code, with a search for lower electronic states, 4 runs (2 to 14 atoms): 35 to 69 s each on 8 vCPUs (AMD EPYC, Intel Xeon).", "rev-vdW-DF2 single points on 7 structures in the DFT code, with a search for lower electronic states, 2 runs (141 to 153 atoms): 344 to 687 s each on 16 vCPUs (AMD EPYC, Intel Xeon).", "optB88-vdW single points on 7 structures in the DFT code, with a search for lower electronic states, 2 runs (141 to 153 atoms): 432 to 1,115 s each on 16 vCPUs (AMD EPYC, Intel Xeon).", "HSE06-D3(BJ) single points on 7 structures in the DFT code, with a search for lower electronic states, 2 runs (141 to 153 atoms): 1,582 to 3,910 s each on 16 vCPUs (AMD EPYC, Intel Xeon).", "ωB97M-V single points on 7 structures in the DFT code, with a search for lower electronic states, 2 runs (141 to 153 atoms): 9,906 to 12,515 s each on 16 vCPUs (Intel Xeon).", "r²SCAN+rVV10 force constants by finite differences in the DFT code, 6 runs (137 to 153 atoms): 298 to 2,063 s each on 16 vCPUs (AMD EPYC, Intel Xeon).", "r²SCAN+rVV10 force constants by finite differences in the DFT code (4 atoms): 80 s on 8 vCPUs (AMD EPYC).", "ωB97M-V single point, with a search for lower electronic states (137 atoms): 24 s on one H200."]}